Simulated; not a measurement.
{"formula": "Sc2CuGe", "space_group": "P2_1/m", "property": "orbital make-up of the electronic states", "method": {"name": "r²SCAN, with Löwdin's projections of the states", "program": "our DFT code", "known_error": "In our tests on 61 crystals, our DFT code and VASP agreed within 0.05 eV on a centre and 1 point on a share nine times in ten, but another choice of orbitals often changes a share by 10 to 60% of itself, and typically moves a centre by 0.1 eV, or by 0.3 for an early metal's d and 0.7 for a metal's p."}, "notes": ["Our DFT code projects the states on free atoms' orbitals, made orthogonal by Löwdin's method, and our own script averages over energy, so counts and shares are approximate.", "A shell's centre is the mean energy of the middle 80% of its filled states, over all its element's atoms, and its marks are the means around their 10% and 90% points. Its count includes its share of the bonds, so a formally empty shell has one too.", "Energies are from the Fermi level, and states are counted down to −12 eV, or −17 for Sc 3d, Ge 4s and Ge 4p. A shell may have gaps between its marks, so its centre is a mean and needn't be a level. Weight in a distant band can pull a mark far out, and the centre too.", "Densities of states are of both spins, and are converged to about 5%, except beside narrow peaks and in dips. Those at the Fermi level are averaged over about 0.1 eV, so beside a steep edge they take in its tail.", "The rest of the states lies in shells that aren't named, such as most elements' outer s, or in no orbital, as between the atoms. Most metals' empty p shells aren't projected on, so their neighbours' counts and shares take in part of that weight.", "The d shell of Sc is wide enough to take in part of the neighbours' states, so its weight in the filled states and at the Fermi level can be too high."], "caution": "The crystal's structure or ground state is in some doubt; see the notes after the results.", "values": {"filled_shells": {"Sc 3d": {"electrons_per_atom": 1.8, "centre_eV": -1.83, "lower_mark_eV": -5.1, "upper_mark_eV": -0.2}, "Cu 3d": {"electrons_per_atom": 9.7, "centre_eV": -3.54, "lower_mark_eV": -4.0, "upper_mark_eV": -2.8}, "Ge 4s": {"electrons_per_atom": 1.5, "centre_eV": -8.96, "lower_mark_eV": -9.8, "upper_mark_eV": -4.9}, "Ge 4p": {"electrons_per_atom": 3.6, "centre_eV": -2.75, "lower_mark_eV": -5.0, "upper_mark_eV": -1.0}}, "states_at_the_fermi_level_per_eV_per_atom": 0.6, "mean_states_per_eV_per_atom_in_ranges_from_the_fermi_level": {"−1.5 to 0 eV": 0.59, "−0.3 to 0 eV": 0.5, "0 to 0.3 eV": 0.74, "0 to 1.5 eV": 0.79}, "shares_at_the_fermi_level_percent": {"Sc 3d": 77, "Ge 4p": 4, "Cu 3d": 4, "the rest": 14}, "states_at_the_fermi_level_per_eV_per_atom_of_its_element": {"Sc 3d": 0.93, "Cu 3d": 0.098, "Ge 4s": 0.01, "Ge 4p": 0.099}}, "structure": {"cell": {"a": 5.485, "b": 4.001, "c": 7.112, "beta": 109.21}, "sites": [["Sc", "2e", 0.202, 0.25, 0.4149], ["Sc", "2e", 0.2078, 0.25, 0.9355], ["Cu", "2e", 0.6433, 0.25, 0.7836], ["Ge", "2e", 0.6544, 0.25, 0.2908]], "relaxed_in": "r²SCAN", "starting_structure": "a calculated one from the Alexandria database"}, "ground_state": {"method": "r²SCAN", "program": "our DFT code", "energy_above_hull_meV_per_atom": 67, "magnetic_order": "ferromagnetic"}, "notes_on_the_results": {"notes": ["Within 1.5 eV of the Fermi level the density of states, per eV and atom and averaged over about 0.1 eV, is highest (0.99) at +0.70 eV. It stays above half of that from −0.13 to +1.43 eV. Within 1.5 eV of the Fermi level it is lowest (0.35) at −0.55 eV.", "The remaining notes are on the crystal's structure and ground state.", "DFT often gives a metal weak moments that the real one lacks, so this one's may not be real."]}, "run_times": {"this_property": ["Our DFT code, r²SCAN single point with density of states (8 atoms, 378 k-points, 2,080-point k-mesh for the density of states, spin-polarised): 75 s on 16 vCPUs (AMD EPYC)."]}}